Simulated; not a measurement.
{"formula": "Mg6CuAu5", "space_group": "Cmmm", "property": "electric field gradients and quadrupole couplings", "method": {"name": "r²SCAN", "program": "dft", "known_error": "In our tests on 74 crystals, 83 quadrupole couplings of various elements lay typically 10% from the measured ones, and within 25% four times in five, though small ones can be far off."}, "notes": ["Spin–orbit coupling is left out, which can move the gradients at and beside Au. In our tests it moved some heavy elements' by next to nothing, and Bi's in Bi₂Se₃ by over half."], "caution": "Some of these results are doubtful; see the notes after them.", "values": {"sites": null}, "structure": {"cell": {"a": 4.61, "b": 13.844, "c": 6.444}, "sites": [["Mg", "4k", 0, 0, 0.2507], ["Mg", "8n", 0, 0.3347, 0.2459], ["Cu", "2b", 0.5, 0, 0], ["Au", "2c", 0.5, 0, 0.5], ["Au", "4i", 0, 0.1608, 0], ["Au", "4j", 0, 0.1703, 0.5]], "relaxed_in": "r²SCAN", "starting_structure": "a calculated one from the Alexandria database"}, "ground_state": {"method": "r²SCAN", "program": "dft", "energy_above_hull_meV_per_atom": 16, "magnetic_order": "none"}, "notes_on_the_results": {"notes": ["The gradients are for atoms at rest. Vzz is the tensor's principal value of largest size, in 10²¹ V/m², and η its asymmetry. C_Q is the size of eQVzz/h, for ¹⁹⁷Au, which has spin 3/2 and Q = +547 mb (Stone, IAEA, INDC(NDS)-0833, 2021). A site's number counts its element's sites in the structure's order. None is given as a value, since a gradient at Au didn't settle.", "The gradient at Au1 didn't settle, since its Vzz of about −6.02 changes by 1.64 on a coarser mesh of k-points.", "The gradient at Au2 didn't settle, since its Vzz of about −1.33 changes by 1.62 on a coarser mesh of k-points.", "The gradient at Au3 didn't settle, since its Vzz of about −0.25 changes by 1.56 on a coarser mesh of k-points.", "Vzz at other sites: Mg1 −0.20 (with η = 0.93, so of unsure sign), Mg2 +0.17, Cu −0.12. Vzz at Cu is unsure, since it changes much with the k-points.", "At another element's site that isn't called unsure, a coarser mesh of k-points may change the gradient by up to a quarter, or by 0.04 × 10²¹ V/m² where it is small."]}, "run_times": {"this_property": ["r²SCAN single point with electric field gradients (12 atoms, 900 k-points, 800 eV cutoff): 44 s on 16 vCPUs (AMD EPYC).", "r²SCAN single point with electric field gradients (12 atoms, 432 k-points, 800 eV cutoff): 72 s on 4 vCPUs (AMD EPYC).", "Together these used 17 vCPU-minutes."]}}